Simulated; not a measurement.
{"formula": "TlH2PO3Se", "space_group": "Cm", "property": "band gap", "method": {"name": "HSE06, without phonons or spin–orbit coupling, but for the values that name the coupling", "program": "dft", "known_error": "In our tests on 56 compounds of Tl, Pb or Bi, HSE06 without spin–orbit coupling missed the measured gap by 0.5 eV on average, and was usually too wide."}, "notes": ["The change that spin–orbit coupling makes to the gap is from HSE06 made self-consistent with it.", "In our tests on 16 gaps under 4 eV, HSE06 with the coupling was 0.2 eV narrower than measured on average, and it can be 1 eV narrower in an ionic crystal.", "Coordinates of k are in the reciprocal axes of the conventional cell."], "structure": {"cell": {"a": 6.543, "b": 6.445, "c": 6.258, "beta": 106.92}, "sites": [["Tl", "2a", 0, 0, 0], ["H", "4b", 0.1498, 0.1948, 0.5536], ["P", "2a", 0.4803, 0, 0.4812], ["O", "2a", 0.244, 0, 0.47], ["O", "4b", 0.0876, 0.3085, 0.6271], ["Se", "2a", 0.5354, 0, 0.1582]], "relaxed_in": "r²SCAN", "starting_structure": "a calculated one from the Open Quantum Materials Database"}, "values": {"band_gap_eV": 3.9, "gap_type": "direct", "valence_top_at": "zone-boundary point k = (0.5, 0.5, 0)", "conduction_bottom_at": "zone-boundary point k = (0.5, 0.5, 0)", "least_direct_gap_eV": 3.9, "band_gap_with_spin_orbit_eV": 3.63, "least_direct_gap_with_spin_orbit_eV": 3.63}, "ground_state": {"method": "r²SCAN", "program": "dft", "energy_above_hull_meV_per_atom": 12, "band_gap_eV": 3.5, "band_gap_with_spin_orbit_eV": 3.19, "magnetic_order": "none"}, "run_times": {"this_property": ["HSE06 single point with band energies, 3 runs (8 atoms, 45 k-points): from 9 s (bands at 1 k-point) to 12 s (bands at 3 k-points) on 16 vCPUs, summing to 33 s.", "HSE06+SOC single point with band energies (8 atoms, 45 k-points, bands at 3 k-points): 69 s on 16 vCPUs (Intel Xeon).", "Together these used 27 vCPU-minutes."]}}